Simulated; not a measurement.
{"formula": "Sr2HfTiO6", "space_group": "Fm-3m", "property": "lattice thermal conductivity", "of": {"temperature_K": 300}, "method": {"name": "harmonic phonons by finite displacements in r²SCAN", "program": "Our DFT code for the forces and phonopy 4.13 for the interpolation, with our own scripts for the force constants and sums", "known_error": "In our tests of r²SCAN, 11 of 136 crystals with a measured structure had an imaginary mode, and in 7 crystals whose lowest mode was at 20i to 73i cm⁻¹, VASP's lay within 9 cm⁻¹ of it."}, "notes": ["The values leave out spin–orbit coupling.", "The remaining notes are on the crystal's structure and ground state.", "In a wide-gap oxide of Ti, V, Nb, Ta, Mo or W, the gap in r²SCAN is typically 0 to 15% below the measured edge of absorption, by our tests."], "caution": "Some of these results are doubtful; see the notes after them.", "structure": {"cell": {"a": 8.02}, "sites": [["Sr", "8c", 0.25, 0.25, 0.25], ["Hf", "4a", 0, 0, 0], ["Ti", "4b", 0.5, 0.5, 0.5], ["O", "24e", 0.2565, 0, 0]], "relaxed_in": "r²SCAN", "starting_structure": "a calculated one from the Alexandria database"}, "values": {"conductivity_W_per_m_K": null}, "ground_state": {"method": "r²SCAN", "program": "our DFT code", "energy_above_hull_meV_per_atom": 23, "magnetic_order": "none"}, "notes_on_the_results": {"notes": ["No conductivity was calculated, since the Boltzmann equation needs every phonon to be real.", "There are imaginary modes at 3 of the 6 wavevectors that were calculated. The lowest calculated mode is 132i cm⁻¹ at Γ. It has 100% of its kinetic energy on O. O moves furthest. So the crystal would distort at 0 K, unless zero-point motion prevents it. Heat can make such a structure stable, which harmonic phonons can't show."]}, "run_times": {"this_property": ["Our DFT code, r²SCAN single point, 5 runs (10 atoms, 128 k-points): 7 to 21 s each on 4 vCPUs (AMD EPYC), summing to 73 s.", "Our DFT code, r²SCAN single point, 20 runs: from 9 s (20 atoms, 64 k-points) to 27 s (40 atoms, 32 k-points) on 16 vCPUs (AMD EPYC), summing to 6.1 min.", "Our DFT code, r²SCAN DFPT permittivity and Born charges with their ground state (10 atoms, 4×4×4 k-mesh, further k-points of its own for the field's response): 11 s on 4 vCPUs (AMD EPYC).", "phonopy, phonon spectrum and thermal properties from given force constants (10 atoms): 2 s on 4 vCPUs (AMD EPYC).", "phonopy, phonon density of states from given force constants (10 atoms): 3 s on 4 vCPUs (AMD EPYC).", "Together these used 1.7 vCPU-hours."]}}